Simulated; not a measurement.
{"formula": "KMgInCl4", "space_group": "P2_1/m", "property": "Bader charges", "method": {"name": "r²SCAN+rVV10, with Bader's analysis of the density", "program": "our DFT code", "known_error": "In our tests on over 100 crystals, our DFT code's and VASP's mean charges of an element differed by 0.01 e in the median, and by about 0.3 e at most, in perchlorates, where our DFT code's match a calculation with all the electrons."}, "notes": ["A Bader charge is not an oxidation state: in a salt it's usually smaller, and in an alloy it also counts how the atoms share the space.", "Our own script averages the atoms' charges, and gives any maximum of the density on a bond between two like atoms of a non-metal or metalloid to those atoms.", "The remaining notes are on the crystal's structure and ground state.", "The gap of a halide in r²SCAN+rVV10 is typically 25 to 35% too narrow, by our tests."], "structure": {"cell": {"a": 7.033, "b": 6.979, "c": 8.707, "beta": 109.08}, "sites": [["K", "2e", 0.2121, 0.25, 0.0475], ["Mg", "2e", 0.7801, 0.25, 0.2086], ["In", "2e", 0.2781, 0.25, 0.5654], ["Cl", "2e", 0.597, 0.25, 0.933], ["Cl", "2e", 0.5753, 0.25, 0.3693], ["Cl", "4f", -0.0075, 0.4965, 0.7362]], "relaxed_in": "r²SCAN+rVV10", "starting_structure": "a calculated one from the Alexandria database"}, "values": {"mean_charges_e": {"K": 0.86, "Mg": 1.71, "In": 0.82, "Cl": -0.85}, "mean_basin_volumes_Å3": {"K": 21.3, "Mg": 5.8, "In": 30.9, "Cl": 35.9}}, "ground_state": {"method": "r²SCAN+rVV10", "program": "our DFT code", "energy_above_hull_meV_per_atom": 87, "magnetic_order": "none"}, "run_times": {"this_property": ["Our DFT code, r²SCAN+rVV10 single point with Bader charges (14 atoms, 96 k-points): 14 s on 16 vCPUs (Intel Xeon)."]}}